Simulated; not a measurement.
{"formula": "Na4I3Br", "space_group": "P2/c", "property": "relaxed structure and formation energy", "method": {"name": "r²SCAN+rVV10", "program": "our DFT code"}, "notes": ["A learned potential took the relaxation's first steps, and DFT finished it. No distortion of lower symmetry was looked for, except any that an order of spins or orbitals brings, so the crystal may be unstable against one.", "The values with spin–orbit coupling rest on a further run, with no atom moved. All the others leave it out. In our tests on six compounds, our DFT code and VASP differed by 0.01 eV per atom on average in the coupling's effect on the formation energy.", "The hull is built from a list of measured and predicted phases of these elements, in the same method. Most of those were relaxed by a learned potential and then loosely by DFT, which in a few left the potential's cell as it was.", "A label such as Na1 counts that element's sites, in the structure's order.", "The formation energy is relative to bcc Na, solid I₂ and solid Br₂.", "Our list of phases has no other structure of this formula, so none was compared.", "The gap of a halide in r²SCAN+rVV10 is typically 25 to 35% too narrow, by our tests.", "With spin–orbit coupling a gap in r²SCAN+rVV10 is usually too narrow, so it needn't be nearer the real one than the gap without."], "values": {"formation_energy_eV_per_atom": -1.545, "energy_above_hull_meV_per_atom": 9, "cohesive_energy_eV_per_atom": 2.84, "band_gap_eV": 4.28, "gap_is_direct": true, "least_direct_gap_eV": 4.28, "density_g_per_cm3": 3.7, "volume_Å3_per_atom": 30.97, "magnetic_order": "none", "formation_energy_with_spin_orbit_eV_per_atom": -1.533, "band_gap_with_spin_orbit_eV": 3.97, "least_direct_gap_with_spin_orbit_eV": 3.97, "dimensions_of_bonding": 3, "is_polar": false, "nearest_neighbours_Å": {"Na–Br": 3.03, "Na–I": 3.11}, "neighbours": {"Na1": "1 Br at 3.06 Å and 5 I at 3.11 to 3.25 Å [NaBrI₅ octahedron]", "Na2": "2 Br at 3.03 Å and 4 I at 3.12 to 3.26 Å [NaBr₂I₄ octahedron, angles 87 to 93°]", "I1": "6 Na (2 at 3.11, 2 at 3.22 and 2 at 3.25 Å)", "I2": "6 Na (2 at 3.12, 2 at 3.14 and 2 at 3.26 Å)", "I3": "6 Na (2 at 3.14 and 4 at 3.17 Å)", "Br": "6 Na (4 at 3.03 and 2 at 3.06 Å)"}, "lowest_mixture_of_other_formulas": [{"formula": "NaI", "space_group": "Fm-3m", "share_of_atoms": 0.75, "formation_energy_eV_per_atom": -1.472, "structure_is_from": "the Materials Project"}, {"formula": "NaBr", "space_group": "Fm-3m", "share_of_atoms": 0.25, "formation_energy_eV_per_atom": -1.8, "structure_is_from": "the Materials Project"}], "energy_above_that_mixture_meV_per_atom": 9}, "structure": {"cell": {"a": 7.691, "b": 8.888, "c": 7.69, "beta": 109.51}, "sites": [["Na", "4g", 0.2547, 0.134, 0.0092], ["Na", "4g", 0.2652, 0.3831, 0.497], ["I", "2e", 0, 0.1267, 0.25], ["I", "2e", 0, 0.6231, 0.25], ["I", "2f", 0.5, 0.873, 0.25], ["Br", "2f", 0.5, 0.3781, 0.25]], "relaxed_in": "r²SCAN+rVV10", "before_relaxation": {"source": "a calculated one from the Alexandria database", "space_group": "P2/c", "cell": {"a": 7.874, "b": 9.069, "c": 7.834, "beta": 109.43}, "sites": [["Na", "4g", 0.2545, 0.1332, 0.0089], ["Na", "4g", 0.2652, 0.3837, 0.4969], ["I", "2e", 0, 0.1276, 0.25], ["I", "2e", 0, 0.6235, 0.25], ["I", "2f", 0.5, 0.8725, 0.25], ["Br", "2f", 0.5, 0.3782, 0.25]]}}, "notes_on_the_results": {"notes": ["Through its 5 I and 1 Br, Na1 shares edges with 12 Na, and corners with 6 Na (Na–Br/I–Na 177 to 178°). Through its 4 I and 2 Br, Na2 shares edges with 12 Na, and corners with 6 Na (Na–Br/I–Na 177 to 178°).", "The relaxed crystal is itself among the listed phases, one from Alexandria.", "No moments survive from a start with parallel spins.", "The band gap is direct, at Γ."], "on_the_method": {"known_error": "On compounds with a large volume per atom in our tests, it missed measured formation enthalpies by 0.06 eV per atom and volumes by 1.7% on average. Its competing phases and elements may have used any of our builds. Put on one zero, their energies agreed within 0.13 meV per atom in nine of ten, but about one magnetic run in fifty ended in another state."}}, "run_times": {"relaxation_and_ground_state": ["The learned potential PET-MAD, first guess at the structure, which DFT may not use (16 atoms): 8 s on 4 vCPUs (AMD EPYC).", "Our DFT code, r²SCAN+rVV10 single point, 2 runs (16 atoms): 9 s (3×3×3 k-mesh, spin-polarised) and 24 s (72 k-points) on 16 vCPUs (Intel Xeon).", "Our DFT code, r²SCAN+rVV10 single point (16 atoms, 16 k-points): 10 s on 4 vCPUs (Intel Xeon).", "Our DFT code, r²SCAN+rVV10 relaxation (16 atoms, 3×3×3 k-mesh, 4 steps): 8 s on 16 vCPUs (Intel Xeon).", "Our DFT code, r²SCAN+rVV10 single point with band energies (16 atoms, 3×3×3 k-mesh, bands at 70 k-points): 14 s on 16 vCPUs (Intel Xeon).", "Our DFT code, r²SCAN+rVV10 single point with band energies (16 atoms, 3×3×3 k-mesh, bands at 5 k-points): 19 s on 4 vCPUs (Intel Xeon).", "Our DFT code, r²SCAN+rVV10+SOC single point with band energies, 2 runs (16 atoms, 16 k-points): 14 s (with a search for the band edges over many further k-points) and 15 s (bands at 13 k-points) on 16 vCPUs (Intel Xeon).", "Together these used 25 vCPU-minutes."]}}